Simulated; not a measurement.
{"step": "CH3CNCH3* → CH3NCCH2* + H*", "face": "Cu(111)", "about": "Part of a network of reactions for the thermal atomic layer deposition of Cu on itself. The slab was cut from the crystal at rev-vdW-DF2's lattice (a = 3.608 Å), and is 6.2 Å thick, with its lowest 50% of atoms held. In rev-vdW-DF2's tests of this slab with Cl, CO and an adatom, a finer k-mesh than the energies' moved an energy of adsorption by up to 0.02 eV (1.4%), a wider cell (where the site was the same) by 0.03 eV (2.2%), and more held layers by 0.04 eV (3.0%), where the percentages are of those energies' mean size.", "method": "Plane-wave PAW DFT in our DFT code. rev-vdW-DF2 made the structures and vibrations, from starts that learned potentials proposed, and r²SCAN+rVV10, optB88-vdW and RPBE are single points on those structures. optB88-vdW is close kin to rev-vdW-DF2, so their agreement shows little, and RPBE has no dispersion, so it binds large fragments too weakly. A star marks what is adsorbed. Each fragment is alone in its cell on a clean face, where a film that grows is crowded and rough. Energies are electronic, with no zero-point energy unless they say so. The slab is Cu64, with its lowest 32 atoms held, in a cell of 0.90 nm² by 22.5 Å, with a dipole correction. Its k-mesh is 2×2 shifted for structures and 4×4 shifted for energies, which are extrapolated from a Gaussian smearing of 0.2 eV. Each energy had a search for lower electronic states. rev-vdW-DF2's also tested for a magnet, and the other methods have spin only where it found one. Wavenumbers are with the slab held still, so by the reduced mass the stretch of a bond to one of its atoms is too low, by up to about half where that atom is much the lighter. Reactants and products are each at their lowest found, and apart, from runs that aren't among those timed here. Atoms count as bonded within 1.22 times the sum of their covalent radii plus 0.1 Å, and hollows of different stacking aren't told apart.", "search": "The learned potential PET-MAD began 18 scans and 40 guesses with the bonds half made, and refined the lowest, which it also tried at 24 other places. Another learned potential climbed from 32 copies of the lowest tops. DFT tried 3 of the lowest paths, and a lower one may exist. Moves between sites and conformers are taken to be faster than the step. One calculator jumped between all these structures, which is the likely cause of any warning on its trajectory's energy.", "known_errors": ["Against 15 barriers of small molecules on Ru, Rh, Ir and NiAl, derived from measurements (three are those of functionals that match molecular beams, one of them RPBE), the mean absolute error was 0.41 eV (46% of the mean size) in rev-vdW-DF2, 0.50 (55%) in r²SCAN+rVV10, 0.35 (39%) in optB88-vdW and 0.16 (18%) in RPBE. On average rev-vdW-DF2 put the 7 from the gas 0.56 eV (77%) too low, the 5 splittings on the surface 0.29 eV (31%) too low and the 3 recombinations 0.28 eV (22%) too high. In rev-vdW-DF2, 29 differences between them of over 0.2 eV (0.87 on average) were 58% off, and 86% had the right sign. So rev-vdW-DF2 missed our pass mark (0.2 eV and 25%, with differences under 50% off and 85% right in sign). RPBE met it. Trends between faces are barely tested. No measured case had a halogen, a precursor or a large ligand, or was on Mo or a silicide.", "A random 162 steps were searched again on PET-MAD alone, about three times as hard and from another seed. In rev-vdW-DF2 its top was over 0.1 eV lower (about 14% of a typical barrier) in 24, and that much higher in 11. Only 10 of the lower ones were converged saddles that lead to the products, and those were at most 0.5 eV lower.", "As a test of the program alone, VASP made r²SCAN+rVV10 single points on the same structures for 1099 steps of smaller fragments without spin. Its barriers differed from our DFT code's by a mean 0.004 eV (0.6% of their mean size), and by at most 0.03."], "outcome": "The top is a saddle that was converged on DFT's forces, with a negative curvature along its mode. DFT relaxations from its two sides gave the structures before and after it. Those could stop at 0.05 eV/Å, so either may be a shelf and no true minimum.", "top_above_the_reactants_eV": {"rev-vdW-DF2": 1.5, "r²SCAN+rVV10": 1.44, "optB88-vdW": 1.58, "RPBE": 1.76, "range": "0.32 eV, 20% of their mean size (0.14 eV without RPBE)"}, "reaction_energy_eV": {"rev-vdW-DF2": 0.8, "r²SCAN+rVV10": 0.63, "optB88-vdW": 0.87, "RPBE": 1.04, "range": "0.41 eV, 49% of their mean size (0.24 eV without RPBE)", "signs": "agree"}, "rates": {"about": "By transition-state theory, at kT/h over the highest in free energy of the top and the two sides, with no tunnelling, diffusion or count of equivalent paths. Where two fragments meet, a constant is per site, and is to be multiplied by both coverages. The adsorbate's atoms vibrate harmonically on a rigid slab, with imaginary modes and those under 50 cm⁻¹ raised to that, which understates the entropy of what is loosely bound.", "°C": [200, 300, 400], "forward": {"rev-vdW-DF2_zero_point_change_to_the_top_eV": -0.19, "rev-vdW-DF2_prefactor_over_the_top_at_300_°C_per_s": "6.1e+11", "log10_rate_constant_per_s": {"rev-vdW-DF2": [-2.2, 0.3, 2.0], "r²SCAN+rVV10": [-1.5, 0.8, 2.5], "optB88-vdW": [-3.1, -0.4, 1.4], "RPBE": [-5.0, -2.0, 0.1], "range": [3.5, 2.8, 2.4], "range_without_RPBE": [1.6, 1.2, 1.1]}}, "backward": {"rev-vdW-DF2_zero_point_change_to_the_top_eV": -0.05, "rev-vdW-DF2_prefactor_over_the_top_at_300_°C_per_s": "1.2e+13", "log10_rate_constant_per_s": {"rev-vdW-DF2": [6.1, 7.3, 8.2], "r²SCAN+rVV10": [4.9, 6.4, 7.5], "optB88-vdW": [5.9, 7.2, 8.1], "RPBE": [5.9, 7.2, 8.1], "range": [1.2, 0.9, 0.7], "range_without_RPBE": [1.2, 0.9, 0.7]}}}, "in_rev-vdW-DF2": {"apart": {"CH3CNCH3*": "C to 2 Cu; N to 1 Cu", "CH3NCCH2*": "C to 1 Cu; C to 3 Cu; N to 2 Cu", "H*": "H to 3 Cu"}, "along_the_path": {"before": {"eV_against_the_top_on_the_structures_mesh": -1.48, "parting_C1–H4_Å": 1.1, "bonded": "C to 2 Cu; N to 1 Cu"}, "top": {"eV_against_the_top_on_the_structures_mesh": 0.0, "parting_C1–H4_Å": 1.77, "bonded": "C to 1 Cu; H to 1 Cu; C to 2 Cu; N to 2 Cu"}, "after": {"eV_against_the_top_on_the_structures_mesh": -0.57, "parting_C1–H4_Å": 2.98, "bonded": "C to 1 Cu; H to 3 Cu; C to 2 Cu; N to 2 Cu"}}, "at_the_top": {"bonds_to_the_slab_Å": {"C1–Cu(s)": [2.38], "H4–Cu(s)": [1.64], "C5–Cu(s)": [1.95, 2.32], "N6–Cu(s)": [2.06, 2.11]}, "own_bonds_Å": {"C1–C5": 1.43, "C5–N6": 1.35, "N6–C7": 1.47}, "bader_charge_e": -0.66, "bader_charges_e": {"C1": -0.13, "C5": 0.23, "N6": -1.09, "C7": 0.3}, "work_function_eV": {"clean": 5.02, "with_it": 4.28}, "d_band_centre_of_the_bonded_atoms_when_clean_eV": -2.44, "largest_move_of_a_slab_atom_Å": 0.18, "wavenumbers_cm-1": "1019i 101 117 144 164 204 249 266 328 383 457 624 702 871 902 996 1053 1116 1119 1300 1329 1389 1409 1425 1442 2915 2977 2999 3022 3094", "structure_Å": "C1 0.00 0.00 2.33; H2 0.75 0.01 3.13; H3 -0.83 0.69 2.48; H4 1.12 0.89 1.30; C5 -0.25 -1.19 1.57; N6 0.48 -2.32 1.67; C7 1.33 -2.57 2.85; H8 1.81 -3.55 2.73; H9 2.11 -1.81 2.97; H10 0.71 -2.59 3.76; Cu(s) 0.01 0.78 0.08; Cu(s) -1.42 -1.36 0.02; Cu(s) 1.37 -1.50 -0.06; Cu(s) 0.01 -3.66 0.17"}}, "run_times": ["a search for a fragment's poses with the learned potential PET-MAD (74 atoms): 453 s on 16 vCPUs (AMD EPYC).", "a search for a step's saddles with the learned potential PET-MAD (74 atoms): 539 s on 16 vCPUs (AMD EPYC).", "rev-vdW-DF2 search for a saddle and its ends in our DFT code, with the learned potential PET-MAD choosing the steps (74 atoms): 672 s on 16 vCPUs (AMD EPYC).", "rev-vdW-DF2 relaxation of a slab in our DFT code (64 atoms): 33 s on 16 vCPUs (AMD EPYC).", "rev-vdW-DF2 single point on a slab in our DFT code, with a search for lower electronic states, 3 runs (64 to 74 atoms): 61 to 555 s each on 16 vCPUs (AMD EPYC, Intel Xeon).", "r²SCAN+rVV10 single point on a slab in our DFT code, with a search for lower electronic states, 2 runs (64 to 74 atoms): 156 to 160 s each on 16 vCPUs (AMD EPYC).", "optB88-vdW single point on a slab in our DFT code, with a search for lower electronic states, 2 runs (64 to 74 atoms): 51 to 85 s each on 16 vCPUs (AMD EPYC).", "RPBE single point on a slab in our DFT code, with a search for lower electronic states, 2 runs (64 to 74 atoms): 42 to 97 s each on 16 vCPUs (AMD EPYC, Intel Xeon).", "searches for saddles and their ends with a learned potential, and not DFT (74 atoms): 19 s on one shared H100.", "rev-vdW-DF2 force constants of an adsorbate by finite differences in our DFT code, 2 runs (74 atoms): 435 to 595 s each on 16 vCPUs (AMD EPYC)."]}